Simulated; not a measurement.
{"formula": "MoNi5", "space_group": "P-62m", "property": "magnetocrystalline anisotropy and orbital moments", "method": {"name": "r²SCAN with spin–orbit coupling, in the projected form, by second variation, summed by tetrahedra, without the spins' canting", "program": "dft", "known_error": "On 20 ferromagnetic metals in our tests, given their measured structures and orders, it had the measured easy direction for 16 and the anisotropy constant within a factor of two for 10, but another order can reverse its sign. r²SCAN has no unique form for spins that can tilt. On 60 random magnets with small cells, in the DFT code but with smearing, older PAW data and coarser k-meshes, the spin–orbit part in its multicollinear form, which we trust less, differed from the projected form's by a median of 21%, and had the other sign for 6."}, "notes": ["The anisotropy is for 0 K, and includes the dipolar energy. We haven't tested the orbital moments against measurements.", "An element's sites are numbered as they come in the structure."], "caution": "The crystal's structure or ground state is in some doubt; see the notes after the results.", "values": {"anisotropy_constant_MJ_per_m3": -0.26, "anisotropy_energy_meV_per_magnetic_atom": -0.036, "easy_plane_at_right_angles_to": "c", "direction_is_clear_of_the_k_point_error": true, "spin_magnetisation_T": 0.13, "orbital_moments_μB": {"spins along c": {"Ni2": 0.014}, "spins along a": {"Ni2": 0.015}}}, "structure": {"cell": {"a": 4.36, "c": 4.076}, "sites": [["Mo", "1a", 0, 0, 0], ["Ni", "2c", "1/3", "2/3", 0], ["Ni", "3g", 0.3435, 0, 0.5]], "relaxed_in": "r²SCAN", "starting_structure": "a calculated one from the Alexandria database"}, "ground_state": {"method": "r²SCAN", "program": "dft", "energy_above_hull_meV_per_atom": 44, "magnetic_order": "ferromagnetic", "kind_of_order_is_decided_in_this_method": false}, "notes_on_the_results": {"notes": ["Spin–orbit coupling is added to the collinear state by second variation. In r²SCAN the spin moments within atomic spheres are Ni1 0.05, Ni2 0.22 μB.", "The spins lie in the plane at right angles to c. Along c they cost 0.0359 meV per magnetic atom more, so K = −0.257 MJ/m³, to within about 0.050 from the k-points and how they are summed.", "In meV per magnetic atom, the energy along a less that along c is made of −0.0310 from spin–orbit coupling in second variation with smearing, −0.0045 from removing the smearing and −0.0003 from the dipolar fields between the atoms (without a sample's shape). Half the change in each element's spin–orbit energy is Mo −0.0143, Ni −0.0159. That splits what two elements cause together equally between them, and would add up to the first part if second order were exact.", "Orbital moments are means over a site's atoms, projected on orthogonalised (Löwdin) atomic orbitals, in second variation, and positive where parallel to the atom's spin.", "The anisotropy field 2|K|/M would be 5.0 T, but no field, magnetic hardness or energy product is given as a value where μ₀M is under 0.2 T.", "The dipolar part is summed over the spin density of the run without spin–orbit coupling. It leaves out each atom's field on itself, taking an atom to be all the points that lie nearest to it.", "In its projected form, r²SCAN sees the spin density only along the direction that is being tested, so a tilt of the spins away from that direction has no exchange field. Symmetry lets the spins cant when they lie along some of these directions. The projected form leaves out the energy of that canting, which can exceed the whole anisotropy, and reverse its sign.", "The finest k-mesh has 19,683 points. The directions' energies are summed on it by tetrahedra, which have no smearing but converge more slowly with the k-mesh. The density, the spin and orbital moments and the elements' shares have a Gaussian smearing of 0.1 eV. The PAW data and the cutoff, of 528 eV, are the defaults of the DFT code.", "The remaining notes are on the crystal's structure and ground state.", "The magnetic order is undecided, since the lowest states are too close to rank with confidence. DFT often gives a metal weak moments that the real one lacks, so this one's may not be real."]}, "run_times": {"this_property": ["r²SCAN single point (6 atoms, 9×9×9 k-mesh, spin-polarised): 41 s on 4 vCPUs (Intel Xeon).", "NumPy and SciPy, dipolar sum over the spin density: 5 s on 4 vCPUs (Intel Xeon).", "r²SCAN single point with force-theorem magnetic anisotropy, continued from the converged state, 2 runs (6 atoms, 9×9×9 k-mesh, spin-polarised): 4.8 min (18×18×18 k-mesh for the non-self-consistent bands) and 10 min (27×27×27 k-mesh for the non-self-consistent bands) on 4 vCPUs (Intel Xeon).", "Together these used 64 vCPU-minutes."]}}